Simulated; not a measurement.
{"formula": "KLiYF5", "space_group": "P2_1/c", "property": "Raman spectrum", "method": {"name": "harmonic modes at Γ, from force constants, Born charges and Raman tensors by perturbation theory in r²SCAN, with Placzek's formula for a powder's areas at 532 nm and 300 K, off resonance", "program": "The DFT code, with our own scripts for the modes, their symmetries and their areas", "known_error": "In our tests on 40 insulators, half of 110 measured Raman lines were met within 1.4%, and nine in ten within 7%; the line of largest area was the one that is measured strongest in 8 of 10 crystals (whose spectra we took from memory), and no efficiency was set against a measured one."}, "notes": ["Strongest means of largest area. Widths aren't calculated, and a narrow line may stand taller.", "Only a few kinds of bond are examined in naming a mode's motion, so it may also stretch others.", "The remaining notes are on the crystal's structure and ground state.", "The gap of a halide in r²SCAN is typically 25 to 35% too narrow, by our tests."], "values": {"lines_allowed_by_symmetry": 48, "strongest_line_cm-1": 435, "strongest_line_percent_of_area": 19, "strongest_line_efficiency_1e-9_per_cm_per_sr": 5.2, "total_efficiency_1e-9_per_cm_per_sr": 28, "lines": [{"frequency_cm-1": 81, "symmetry": "Ag", "area_percent_of_strongest": 7, "kinetic_energy_and_motion": "K 52%, F 41%"}, {"frequency_cm-1": 97, "symmetry": "Bg", "area_percent_of_strongest": "<1", "kinetic_energy_and_motion": "F 58%, K 36%"}, {"frequency_cm-1": 109, "symmetry": "Ag", "area_percent_of_strongest": 7, "kinetic_energy_and_motion": "F 80%"}, {"frequency_cm-1": 113, "symmetry": "Bg", "area_percent_of_strongest": 9, "kinetic_energy_and_motion": "F 67%, K 30%"}, {"frequency_cm-1": 115, "symmetry": "Ag", "area_percent_of_strongest": 1, "kinetic_energy_and_motion": "K 64%, F 26%"}, {"frequency_cm-1": 117, "symmetry": "Bg", "area_percent_of_strongest": 5, "kinetic_energy_and_motion": "F 44%, K 40%"}, {"frequency_cm-1": 130, "symmetry": "Bg", "area_percent_of_strongest": 5, "kinetic_energy_and_motion": "K 58%, F 28%"}, {"frequency_cm-1": 135, "symmetry": "Ag", "area_percent_of_strongest": 1, "kinetic_energy_and_motion": "F 56%, K 31%"}, {"frequency_cm-1": 139, "symmetry": "Ag", "area_percent_of_strongest": 6, "kinetic_energy_and_motion": "F 64%, Y 20%"}, {"frequency_cm-1": 145, "symmetry": "Bg", "area_percent_of_strongest": 3, "kinetic_energy_and_motion": "K 40%, F 30%, Y 29%"}, {"frequency_cm-1": 160, "symmetry": "Ag", "area_percent_of_strongest": 23, "kinetic_energy_and_motion": "F 70%"}, {"frequency_cm-1": 162, "symmetry": "Ag", "area_percent_of_strongest": 5, "kinetic_energy_and_motion": "K 51%, F 31%, Y 15%"}, {"frequency_cm-1": 163, "symmetry": "Bg", "area_percent_of_strongest": 10, "kinetic_energy_and_motion": "F 50%, K 25%, Y 23%"}, {"frequency_cm-1": 179, "symmetry": "Ag", "area_percent_of_strongest": 7, "kinetic_energy_and_motion": "K 40%, F 37%, Y 21%"}, {"frequency_cm-1": 186, "symmetry": "Bg", "area_percent_of_strongest": 11, "kinetic_energy_and_motion": "F 71%, Y 21%"}, {"frequency_cm-1": 186, "symmetry": "Ag", "area_percent_of_strongest": 8, "kinetic_energy_and_motion": "F 50%, Y 32%"}, {"frequency_cm-1": 190, "symmetry": "Bg", "area_percent_of_strongest": 15, "kinetic_energy_and_motion": "F 59%, Y 20%, K 20%"}, {"frequency_cm-1": 195, "symmetry": "Ag", "area_percent_of_strongest": 6, "kinetic_energy_and_motion": "F 82%"}, {"frequency_cm-1": 196, "symmetry": "Bg", "area_percent_of_strongest": 4, "kinetic_energy_and_motion": "F 67%, K 20%"}, {"frequency_cm-1": 206, "symmetry": "Ag", "area_percent_of_strongest": 2, "kinetic_energy_and_motion": "Y 63%, F 28%"}, {"frequency_cm-1": 211, "symmetry": "Bg", "area_percent_of_strongest": 23, "kinetic_energy_and_motion": "F 60%, Y 32%"}, {"frequency_cm-1": 222, "symmetry": "Ag", "area_percent_of_strongest": 6, "kinetic_energy_and_motion": "F 59%, Y 37%"}, {"frequency_cm-1": 225, "symmetry": "Bg", "area_percent_of_strongest": 4, "kinetic_energy_and_motion": "F 56%, Y 39%"}, {"frequency_cm-1": 241, "symmetry": "Bg", "area_percent_of_strongest": 8, "kinetic_energy_and_motion": "F 57%, Y 27%"}, {"frequency_cm-1": 276, "symmetry": "Bg", "area_percent_of_strongest": 8, "kinetic_energy_and_motion": "F 77%"}, {"frequency_cm-1": 278, "symmetry": "Ag", "area_percent_of_strongest": 41, "kinetic_energy_and_motion": "F 94%"}, {"frequency_cm-1": 280, "symmetry": "Ag", "area_percent_of_strongest": 15, "kinetic_energy_and_motion": "F 82%, Y 16%"}, {"frequency_cm-1": 284, "symmetry": "Bg", "area_percent_of_strongest": 10, "kinetic_energy_and_motion": "F 86%"}, {"frequency_cm-1": 305, "symmetry": "Bg", "area_percent_of_strongest": 2, "kinetic_energy_and_motion": "F 78%"}, {"frequency_cm-1": 313, "symmetry": "Ag", "area_percent_of_strongest": 36, "kinetic_energy_and_motion": "F 84%"}, {"frequency_cm-1": 327, "symmetry": "Ag", "area_percent_of_strongest": 9, "kinetic_energy_and_motion": "F 67%, Li 23%"}, {"frequency_cm-1": 333, "symmetry": "Bg", "area_percent_of_strongest": 20, "kinetic_energy_and_motion": "F 94%"}, {"frequency_cm-1": 333, "symmetry": "Ag", "area_percent_of_strongest": 20, "kinetic_energy_and_motion": "F 91%"}, {"frequency_cm-1": 340, "symmetry": "Bg", "area_percent_of_strongest": 10, "kinetic_energy_and_motion": "F 92%"}, {"frequency_cm-1": 349, "symmetry": "Ag", "area_percent_of_strongest": 15, "kinetic_energy_and_motion": "F 84%"}, {"frequency_cm-1": 351, "symmetry": "Bg", "area_percent_of_strongest": 5, "kinetic_energy_and_motion": "F 87%"}, {"frequency_cm-1": 363, "symmetry": "Ag", "area_percent_of_strongest": 7, "kinetic_energy_and_motion": "F 56%, Li 38%; stretches Li–F"}, {"frequency_cm-1": 371, "symmetry": "Ag", "area_percent_of_strongest": 17, "kinetic_energy_and_motion": "F 83%"}, {"frequency_cm-1": 371, "symmetry": "Bg", "area_percent_of_strongest": 3, "kinetic_energy_and_motion": "F 85%"}, {"frequency_cm-1": 399, "symmetry": "Bg", "area_percent_of_strongest": 1, "kinetic_energy_and_motion": "F 66%, Li 27%"}, {"frequency_cm-1": 402, "symmetry": "Ag", "area_percent_of_strongest": 22, "kinetic_energy_and_motion": "F 81%"}, {"frequency_cm-1": 430, "symmetry": "Bg", "area_percent_of_strongest": "<1", "kinetic_energy_and_motion": "F 93%"}, {"frequency_cm-1": 435, "symmetry": "Ag", "area_percent_of_strongest": 100, "kinetic_energy_and_motion": "F 94%"}, {"frequency_cm-1": 440, "symmetry": "Bg", "area_percent_of_strongest": 3, "kinetic_energy_and_motion": "F 52%, Li 46%; stretches Li–F"}, {"frequency_cm-1": 476, "symmetry": "Ag", "area_percent_of_strongest": 15, "kinetic_energy_and_motion": "Li 51%, F 48%; stretches Li–F"}, {"frequency_cm-1": 481, "symmetry": "Bg", "area_percent_of_strongest": 4, "kinetic_energy_and_motion": "Li 87%; stretches Li–F"}, {"frequency_cm-1": 506, "symmetry": "Ag", "area_percent_of_strongest": "<1", "kinetic_energy_and_motion": "Li 86%; stretches Li–F"}, {"frequency_cm-1": 569, "symmetry": "Bg", "area_percent_of_strongest": "<1", "kinetic_energy_and_motion": "Li 68%, F 31%; stretches Li–F"}], "optical_modes_by_where_symmetry_allows_them": {"Raman": "24Ag + 24Bg", "infrared": "23Au + 22Bu"}, "mean_electronic_permittivity": 2.14}, "structure": {"cell": {"a": 6.447, "b": 11.697, "c": 6.269, "beta": 113.58}, "sites": [["K", "4e", 0.0551, 0.1508, 0.0408], ["Li", "4e", 0.4394, 0.745, 0.5391], ["Y", "4e", 0.3176, 0.5026, 0.18], ["F", "4e", 0.044, 0.5095, 0.8249], ["F", "4e", 0.276, 0.6966, 0.2218], ["F", "4e", 0.2908, 0.175, 0.7834], ["F", "4e", 0.3345, 0.5331, 0.549], ["F", "4e", 0.4619, 0.1058, 0.4627]], "relaxed_in": "r²SCAN", "starting_structure": "a measured one from the Crystallography Open Database"}, "ground_state": {"method": "r²SCAN", "program": "dft", "energy_above_hull_meV_per_atom": 0, "magnetic_order": "none"}, "notes_on_the_results": {"notes": ["In the vibration at 435 cm⁻¹, with the largest move of an atom taken as 0.1 Å, the first-order changes of length include −0.04 to +0.05 Å for Li–F (1.84 to 1.96 Å long, and changing most at 1.93), −0.09 to 0.00 Å for Y–F (2.20 to 2.32 Å long, and changing most at 2.22) and 0.00 to +0.08 Å for K–F (2.61 to 3.10 Å long, and changing most at 2.69).", "For the three strongest lines, the sites with at least 15% of the kinetic energy are: F1 (56%) and F4 (27%) in the Ag line at 435 cm⁻¹; F1 (35%), F3 (28%) and F4 (17%) in the Ag line at 278 cm⁻¹; F1 (34%) and F2 (28%) in the Ag line at 313 cm⁻¹. An element's sites are numbered in the structure's order.", "A separate calculation of its harmonic spectrum, by frozen waves, found no imaginary mode at its own wavevectors."]}, "run_times": {"this_property": ["r²SCAN DFPT Γ-point phonons, permittivity and Born charges with their ground state (32 atoms, 24 k-points, further k-points of its own for the field's response): 87 s on 16 vCPUs (AMD EPYC).", "r²SCAN DFPT Raman tensors and χ⁽²⁾ with their ground state (32 atoms, 18 k-points, further k-points of its own for the field's response): 2.3 min on 16 vCPUs (Intel Xeon).", "Together these used 60 vCPU-minutes."]}}